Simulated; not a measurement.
{"material": "amorphous SiO₂/largely crystalline HfO₂ with an oxide layer of 75% Tb and 25% Mg", "family": "dipole layers between amorphous silica and largely crystalline hafnia", "design": {"dopant": "Tb", "codopant": "Mg", "share": 25}, "added_cations_1e14_per_cm2": {"Mg": 1.81, "Tb": 5.44}, "method": "Learned potentials made this structure. NEP89 quenched the two films, and PET-MAD relaxed them, and then, with every mass set to 25 u, melted the middle of the stack at 5000 K, held it at 3200 K for 4.5 ps, cooled it to 1400 K in 9 ps and then to 100 K, and relaxed it. r²SCAN in our DFT code at 500 eV (PAW, Γ point, dipole correction) then relaxed it for up to 12 steps, towards 0.12 eV/Å. Atoms tagged 0 stayed where the potentials put them, and those tagged 2 moved as one body. The undoped stacks' and crystalline oxides' values were calculated beforehand in our DFT code, with the same PAW files. A threshold shift is the vacuum step of a blank, which is the same stack with a layer of HfO₂, less this stack's. The learned potential is poor for open 4f shells, so it melted Y in place of Tb, and only the DFT relaxation tells the two apart. There Tb is trivalent, with its 4f electrons held in the core, so their levels are left out of the gap.", "check_against_measurements": "This method missed its check: for six elements, differences between mean shifts were 0.32 V off, where 0.25 was allowed and predicting no change gives 0.44. That supports a large change's direction, and not its size. The other quantities are unchecked. No measured shift was compared for Tb.", "limits": "There is no silicon channel, gate metal or fixed charge, and the layer was put at the interface by hand. The potentials have no explicit long-range electrostatics. PET-MAD's energies favour large dipoles more than r²SCAN's do, so it probably exaggerates differences between layers. The slab's free faces can set its gap. The melt's height is fixed by an assumed volume for each oxide, which the added thickness mostly repeats.", "note": "This is one small glass. Its step scatters from glass to glass by 0.6 to 1.2 V, depending on the layer, so only the mean of many is a prediction. A state's shares are as our DFT code divides it among the atoms, and another division would give other shares.", "caution": "Some of these results are doubtful; see the notes after them.", "zero_of_the_shifts": "The blank only adds HfO₂ to HfO₂, which should shift nothing, yet its vacuum step lies 0.26 ± 0.05 V from that of the stack with no layer, for an unknown cause. So the zero of these shifts is unsure by about that much, and those from the blank were mostly more negative than the measured ones.", "threshold_shift_of_all_cells_V": {"mean": -0.389, "standard_error": 0.071, "cells": 128, "mean_from_the_stack_with_no_layer": -0.124}, "r2SCAN": {"vacuum_step_hafnia_less_silica_eV": -1.693, "slab_gap_eV": 3.75, "highest_filled_state_shares": {"O": 0.95, "Si": 0.04, "Hf": 0.0, "Mg": 0.01, "Tb": 0.0}, "lowest_empty_state_shares": {"O": 0.4, "Si": 0.0, "Hf": 0.6, "Mg": 0.0, "Tb": 0.0}, "threshold_shift_V": 0.728, "largest_force_left_eV_per_angstrom": 0.339, "dopants": {"Mg": {"effective_coordination_number": 4.15, "oxygen_bond_angstrom": 2.028, "share_of_its_oxygens_on_Si": 0.25, "share_of_its_oxygens_on_Hf": 0.5}, "Tb": {"effective_coordination_number": 5.22, "oxygen_bond_angstrom": 2.28, "share_of_its_oxygens_on_Si": 0.44, "share_of_its_oxygens_on_Hf": 0.56}}, "Si_O_Si_bridges": 41, "oxygens_on_one_Si": 14, "O_O_bonds": 0}, "HSE06_on_that_structure": {"vacuum_step_hafnia_less_silica_eV": -1.812, "slab_gap_eV": 4.857}, "structure_from_the_learned_potentials": {"cell_angstrom": [10.5, 10.5, 29.0], "elements": "O Si Si Si O O O Si O O O O O O O Si O O Si Si O O Si O O Si O O Si O Si O Si O Si O O O Si O O O O O Si Si O O O Si O O O O Si O O Si O O O O O Si O Si O Si Si Si O O O O Hf O O O Hf Hf O Hf O Hf Hf O O Hf O O O O Hf O O O O Hf Hf O O O Hf O O Hf O O O O Hf O Hf Hf O O Hf Hf Hf O O O O O O O O O Hf O O Hf Hf Hf Hf O O O O Hf O O O O O O O O O Mg O Tb Tb Tb Tb O Mg Tb O O O O Tb", "tags": "0001010110010101001110110111000101111000000100001001010101111010110001011212121111122222121211121222222211212221121212112122121111212212112221111111111111111111111", "positions_angstrom": [[7.743, 0.365, 5.616], [9.655, 6.299, 8.234], [7.18, 1.645, 6.491], [9.717, 5.919, 11.213], [1.966, 5.513, 5.818], [1.032, 2.445, 11.068], [10.245, 7.582, 7.449], [2.514, 9.289, 10.386], [2.501, 0.16, 11.168], [6.762, 8.245, 5.421], [7.498, 1.3, 8.069], [9.88, 0.527, 10.824], [8.402, 5.485, 7.584], [5.722, 0.012, 12.236], [0.429, 5.288, 8.156], [9.511, 0.116, 12.368], [3.124, 0.401, 6.842], [3.268, 7.054, 7.58], [9.872, 5.457, 16.298], [1.625, 6.967, 15.047], [10.148, 4.079, 15.487], [9.973, 4.476, 5.864], [4.884, 7.317, 11.052], [7.433, 3.244, 16.227], [5.882, 6.712, 7.409], [1.714, 3.932, 11.046], [8.19, 9.663, 12.435], [7.256, 10.227, 10.16], [1.796, 0.036, 7.712], [5.55, 1.588, 6.291], [4.544, 6.226, 8.167], [1.646, 7.741, 13.632], [3.195, 3.532, 8.258], [9.317, 6.59, 9.78], [5.642, 1.554, 12.728], [6.614, 1.871, 13.983], [8.611, 4.879, 11.738], [1.057, 1.199, 8.606], [6.973, 10.341, 8.618], [4.412, 6.795, 5.282], [4.245, 4.676, 7.784], [9.366, 8.758, 5.43], [4.045, 2.17, 8.367], [2.477, 3.946, 12.481], [7.913, 9.271, 6.01], [8.308, 4.665, 6.187], [7.144, 5.593, 5.383], [2.264, 9.379, 8.758], [2.453, 5.588, 14.93], [2.872, 6.86, 6.002], [5.365, 10.351, 8.26], [4.876, 6.339, 9.739], [7.734, 9.245, 7.659], [9.942, 7.134, 12.28], [6.051, 6.814, 5.797], [9.475, 2.704, 9.563], [7.751, 3.126, 6.161], [6.836, 9.541, 11.566], [6.807, 0.592, 16.146], [4.573, 6.404, 12.317], [0.194, 9.692, 12.953], [1.903, 3.441, 7.246], [0.638, 5.121, 11.047], [0.908, 4.65, 6.724], [2.732, 3.968, 9.78], [0.657, 8.194, 12.446], [0.64, 10.018, 6.741], [0.274, 8.526, 6.25], [4.538, 0.976, 7.409], [0.153, 1.671, 9.884], [1.712, 7.989, 5.612], [0.075, 6.716, 15.512], [2.851, 3.169, 16.525], [2.263, 5.767, 21.897], [7.228, 4.073, 18.114], [10.236, 2.272, 21.69], [9.118, 7.804, 18.795], [2.264, 9.268, 21.9], [4.756, 2.155, 19.675], [2.495, 7.869, 18.226], [6.25, 0.624, 20.07], [10.027, 5.938, 19.565], [0.945, 7.478, 19.953], [3.73, 9.266, 23.297], [6.394, 0.524, 22.195], [7.51, 2.275, 21.898], [4.982, 5.773, 21.713], [6.394, 7.521, 22.196], [5.864, 2.337, 18.0], [5.025, 0.52, 23.67], [3.671, 7.586, 19.904], [7.84, 4.024, 23.714], [7.535, 0.806, 18.106], [0.628, 4.08, 19.954], [2.538, 7.759, 16.126], [7.507, 9.273, 21.9], [1.362, 8.288, 11.006], [3.73, 2.266, 23.297], [8.987, 2.272, 23.278], [10.279, 7.522, 23.645], [7.838, 0.524, 23.713], [10.235, 5.771, 21.69], [3.729, 5.767, 23.295], [4.982, 9.272, 21.714], [8.433, 2.668, 18.877], [10.229, 2.045, 19.578], [2.582, 7.516, 23.714], [0.925, 0.499, 20.156], [2.582, 4.017, 23.713], [5.025, 7.518, 23.67], [1.15, 0.517, 22.178], [6.033, 4.056, 20.032], [5.011, 9.344, 19.567], [1.15, 4.017, 22.175], [1.558, 1.441, 14.57], [2.581, 0.516, 23.718], [4.642, 5.749, 19.614], [8.987, 5.771, 23.278], [2.01, 4.018, 18.153], [8.193, 5.449, 19.267], [10.28, 4.018, 23.646], [9.028, 0.263, 19.392], [10.277, 0.521, 23.646], [5.025, 4.02, 23.672], [1.161, 9.395, 17.959], [4.983, 2.274, 21.714], [3.775, 0.492, 19.381], [6.108, 7.668, 16.3], [10.377, 9.308, 19.498], [6.686, 9.385, 18.222], [2.264, 2.265, 21.9], [7.228, 7.293, 18.0], [1.149, 7.518, 22.176], [8.986, 9.271, 23.278], [8.289, 1.777, 15.265], [7.509, 5.772, 21.898], [0.336, 5.37, 17.718], [4.031, 0.477, 16.055], [7.84, 7.521, 23.712], [6.394, 4.022, 22.196], [10.235, 9.271, 21.69], [4.123, 8.862, 17.814], [9.184, 0.976, 16.794], [4.167, 1.951, 13.264], [4.978, 4.413, 14.805], [3.135, 5.868, 18.002], [5.782, 5.603, 17.885], [8.361, 5.769, 16.792], [3.916, 8.53, 10.657], [2.417, 1.064, 12.818], [9.168, 1.501, 13.173], [1.606, 3.58, 14.627], [8.31, 2.865, 11.341], [4.659, 4.334, 12.713], [5.133, 2.302, 15.737], [6.187, 7.378, 19.861], [5.427, 9.576, 16.437], [2.021, 0.744, 16.605], [1.028, 2.243, 18.088], [6.34, 8.043, 11.328], [6.086, 2.704, 11.634], [3.487, 3.818, 19.505], [4.497, 6.153, 16.008]]}, "structure_after_r2SCAN": {"cell_angstrom": [10.5, 10.5, 29.0], "elements": "O Si Si Si O O O Si O O O O O O O Si O O Si Si O O Si O O Si O O Si O Si O Si O Si O O O Si O O O O O Si Si O O O Si O O O O Si O O Si O O O O O Si O Si O Si Si Si O O O O Hf O O O Hf Hf O Hf O Hf Hf O O Hf O O O O Hf O O O O Hf Hf O O O Hf O O Hf O O O O Hf O Hf Hf O O Hf Hf Hf O O O O O O O O O Hf O O Hf Hf Hf Hf O O O O Hf O O O O O O O O O Mg O Tb Tb Tb Tb O Mg Tb O O O O Tb", "tags": "0001010110010101001110110111000101111000000100001001010101111010110001011212121111122222121211121222222211212221121212112122121111212212112221111111111111111111111", "positions_angstrom": [[7.743, 0.365, 5.616], [9.655, 6.299, 8.234], [7.18, 1.645, 6.491], [9.545, 5.801, 11.131], [1.966, 5.513, 5.818], [1.049, 2.34, 11.004], [10.245, 7.582, 7.449], [2.504, 9.162, 10.375], [2.575, -0.129, 11.401], [6.762, 8.245, 5.421], [7.498, 1.3, 8.069], [10.125, 0.167, 10.734], [8.402, 5.485, 7.584], [5.707, -0.121, 12.123], [0.429, 5.288, 8.156], [9.711, -0.104, 12.282], [3.124, 0.401, 6.842], [3.268, 7.054, 7.58], [9.903, 5.133, 15.733], [1.664, 6.542, 14.646], [10.109, 3.703, 14.954], [9.973, 4.476, 5.864], [4.934, 7.272, 11.038], [7.467, 3.156, 15.716], [5.882, 6.712, 7.409], [1.609, 3.853, 10.943], [8.255, 9.636, 12.4], [7.328, 10.211, 10.143], [1.796, 0.036, 7.712], [5.55, 1.588, 6.291], [4.544, 6.226, 8.167], [1.797, 7.198, 13.173], [3.195, 3.532, 8.258], [9.238, 6.592, 9.745], [5.684, 1.498, 12.325], [6.916, 1.9, 13.337], [8.36, 4.84, 11.611], [1.057, 1.199, 8.606], [6.973, 10.341, 8.618], [4.412, 6.795, 5.282], [4.245, 4.676, 7.784], [9.366, 8.758, 5.43], [4.045, 2.17, 8.367], [2.438, 4.017, 12.318], [7.913, 9.271, 6.01], [8.308, 4.665, 6.187], [7.144, 5.593, 5.383], [2.264, 9.379, 8.758], [2.368, 5.096, 14.885], [2.872, 6.86, 6.002], [5.365, 10.351, 8.26], [4.922, 6.221, 9.761], [7.734, 9.245, 7.659], [9.859, 6.974, 12.197], [6.051, 6.814, 5.797], [9.378, 2.42, 9.66], [7.751, 3.126, 6.161], [6.921, 9.469, 11.516], [7.016, 0.49, 15.602], [4.636, 6.402, 12.343], [0.241, 9.342, 12.946], [1.903, 3.441, 7.246], [0.412, 4.92, 10.932], [0.908, 4.65, 6.724], [2.718, 3.991, 9.758], [0.668, 7.915, 12.258], [0.64, 10.018, 6.741], [0.274, 8.526, 6.25], [4.538, 0.976, 7.409], [0.146, 1.497, 9.917], [1.712, 7.989, 5.612], [0.067, 6.403, 14.959], [3.24, 2.802, 16.135], [2.379, 5.595, 21.279], [7.337, 3.933, 17.608], [10.352, 2.1, 21.073], [9.263, 7.627, 18.148], [2.38, 9.095, 21.282], [4.849, 2.04, 19.082], [2.597, 7.684, 17.657], [6.305, 0.444, 19.476], [10.167, 5.735, 18.954], [1.07, 7.284, 19.344], [3.845, 9.094, 22.68], [6.51, 0.351, 21.578], [7.625, 2.102, 21.28], [5.097, 5.6, 21.096], [6.51, 7.349, 21.578], [5.992, 2.168, 17.458], [5.14, 0.348, 23.052], [3.818, 7.477, 19.289], [7.956, 3.851, 23.096], [7.623, 0.661, 17.606], [0.785, 3.903, 19.354], [2.589, 7.481, 15.596], [7.622, 9.101, 21.283], [1.306, 8.115, 10.798], [3.845, 2.094, 22.68], [9.102, 2.099, 22.66], [10.394, 7.35, 23.027], [7.954, 0.352, 23.095], [10.351, 5.598, 21.073], [3.844, 5.594, 22.678], [5.097, 9.1, 21.097], [8.517, 2.542, 18.413], [10.364, 1.87, 18.917], [2.697, 7.344, 23.096], [1.052, 0.327, 19.526], [2.697, 3.844, 23.096], [5.141, 7.346, 23.053], [1.266, 0.344, 21.561], [6.135, 3.908, 19.44], [5.122, 9.18, 18.919], [1.265, 3.844, 21.558], [1.73, 0.971, 14.467], [2.697, 0.344, 23.101], [4.743, 5.59, 19.015], [9.102, 5.598, 22.66], [2.198, 3.852, 17.506], [8.306, 5.336, 18.722], [10.396, 3.846, 23.029], [9.112, 0.076, 18.879], [10.393, 0.349, 23.028], [5.141, 3.848, 23.054], [1.265, 9.188, 17.403], [5.098, 2.101, 21.097], [3.862, 0.416, 18.62], [6.288, 7.508, 15.724], [10.459, 9.128, 18.911], [6.784, 9.226, 17.632], [2.38, 2.093, 21.282], [7.372, 7.11, 17.416], [1.265, 7.345, 21.558], [9.101, 9.099, 22.66], [8.524, 1.749, 14.867], [7.624, 5.6, 21.281], [0.39, 5.058, 17.12], [4.306, 0.144, 15.094], [7.955, 7.349, 23.095], [6.51, 3.85, 21.579], [10.35, 9.099, 21.073], [4.142, 8.833, 17.165], [9.325, 0.992, 16.456], [4.273, 1.914, 12.998], [5.087, 4.27, 14.225], [3.255, 5.709, 17.485], [5.875, 5.45, 17.294], [8.426, 5.522, 16.252], [3.926, 8.393, 10.532], [3.083, 0.262, 13.214], [9.516, 1.354, 13.002], [1.667, 3.044, 14.198], [8.192, 2.771, 11.368], [4.613, 4.25, 12.149], [5.312, 2.214, 15.197], [6.304, 7.244, 19.26], [5.695, 9.406, 15.763], [2.517, 0.408, 16.435], [1.196, 2.096, 17.469], [6.4, 7.982, 11.262], [5.965, 2.546, 11.112], [3.592, 3.675, 18.961], [4.655, 6.024, 15.348]]}, "notes_on_the_results": {"known_limit": "Where our DFT code holds a lanthanide's 4f shell in the core, it uses pslibrary's PAW files with an added f projector. That projector was set by agreement with VASP, so a repeat in VASP isn't wholly independent. "}, "run_times": ["melt and quench of 2 cells with the learned potential PET-MAD, 64 runs (163 atoms): 2,876 to 5,284 s each on 4 vCPUs (AMD EPYC, Intel Xeon).", "r²SCAN relaxation in our DFT code, 128 runs (163 atoms): 132 to 1,214 s each on 16 vCPUs (AMD EPYC, Intel Xeon).", "HSE06 single point in our DFT code, 4 runs (163 atoms): 536 to 1,090 s each on 16 vCPUs (AMD EPYC, Intel Xeon)."]}